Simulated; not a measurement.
{"formula": "CsCuCdS2", "space_group": "Cmme", "property": "band gap", "method": {"name": "HSE06, without phonons or spin–orbit coupling, but for the values that name the coupling", "program": "dft", "known_error": "In our tests on 80 compounds of Cu or Ag, HSE06 missed the measured gap by 0.35 eV on average, and was usually too narrow."}, "notes": ["Coordinates of k are in the reciprocal axes of the conventional cell."], "values": {"band_gap_eV": 3.23, "gap_type": "indirect", "valence_top_at": "zone-boundary point k = (0, 0, 0.5)", "conduction_bottom_at": "Γ", "least_direct_gap_eV": 3.51, "least_direct_gap_at": "Γ", "band_gap_with_spin_orbit_eV": 3.22}, "structure": {"cell": {"a": 6.429, "b": 14.149, "c": 5.778}, "sites": [["Cs", "4g", 0, 0.25, 0.2408], ["Cu", "4c", 0, 0, 0], ["Cd", "4b", 0.25, 0, 0.5], ["S", "8m", 0, 0.1059, 0.7353]], "relaxed_in": "r²SCAN+rVV10", "starting_structure": "a calculated one, made by putting other elements into a structure from the Materials Project or the Crystallography Open Database and relaxing it with the learned potential PET-OMat"}, "ground_state": {"method": "r²SCAN+rVV10", "program": "dft", "energy_above_hull_meV_per_atom": 2, "band_gap_eV": 2.42, "magnetic_order": "none"}, "notes_on_the_results": {"notes": ["The gap with spin–orbit coupling is HSE06's, less the 0.01 eV that the coupling takes from the gap in r²SCAN on this structure."]}, "run_times": {"this_property": ["HSE06 single point with band energies (10 atoms, 36 k-points, bands at 2 k-points): 14 s on 16 vCPUs (Intel Xeon).", "r²SCAN single point, 2 runs (10 atoms): 14 s (36 k-points) and 15 s (160 k-points) on 4 vCPUs (Intel Xeon).", "r²SCAN single point with band energies, 2 runs (10 atoms, 36 k-points): 8 s (bands at 19 k-points) and 15 s (bands at 63 k-points) on 4 vCPUs (Intel Xeon).", "r²SCAN+SOC single point with band energies (10 atoms, 36 k-points, with a search for the band edges over many further k-points): 13 s on 16 vCPUs (Intel Xeon).", "Together these used 11 vCPU-minutes.", "Of these, the runs added for a study of the band edges with spin–orbit coupling (methods run: r²SCAN, r²SCAN+SOC) used 6.9 vCPU-minutes.", "A calculation may also rest on runs that weren't added for it."]}}